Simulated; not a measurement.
{"formula": "Cs2Er2NpSe6", "space_group": "C2/m", "property": "effective masses", "method": {"name": "r²SCAN+rVV10 without spin–orbit coupling or phonons, as the bare bands' conductivity masses, averaged over each edge's carriers at 300 K", "program": "Our DFT code and BoltzTraP2 26.3.1"}, "notes": ["A carrier's mass is the harmonic mean over directions.", "The distance to the next band is the least at one k-point, among the states within 0.1 eV of the edge.", "Real 4f levels, which are left out, can lie within the gap, and then take the place of a band edge.", "The moments are held in their order, which a real crystal may have lost at 300 K. Another order, even of nearly the same energy, can halve or double a heavy mass.", "Values are capped at 50 mₑ. A heavier mass is only rough, and the interpolation's noise can make it far too light.", "In reality an actinide's 5f bands are much changed by spin–orbit coupling and by correlation, which are left out, so the figures for any edge that is made of them are only a rough guide.", "The remaining notes are on the crystal's structure and ground state.", "Er is calculated as trivalent, with its 4f electrons held in the core, so their moment and levels are left out. Its PAW file is pslibrary's, regenerated with an added f projector that was set by agreement with VASP.", "A partly filled 5f shell has several states in r²SCAN, and a calculation can end in one that is up to 0.1 eV per atom above the lowest, with another gap and another ranking of the magnetic orders.", "The ground state's moments on neptunium are the spins alone, without the orbital moments that spin–orbit coupling brings. The real moments on neptunium, and their order, may be quite different, or they may vanish.", "r²SCAN puts the filled 5f levels of neptunium too high and the empty ones too low, so the real gap may be much wider than r²SCAN's.", "r²SCAN+rVV10 can choose the wrong magnetic order, or give one to a crystal that really has none."], "caution": "Some of these results are doubtful; see the notes after them.", "values": {"electron_mass_mₑ": 5.0, "electron_masses_by_direction_mₑ": {"along b": 2.4, "along a": 5.7, "normal to the ab plane": "over 50"}, "electron_density_of_states_mass_mₑ": 6.3, "effective_density_of_conduction_states_at_300_K_per_cm3": 4e+20, "distance_to_the_next_conduction_band_of_its_spin_eV": 0.0, "hole_mass_mₑ": 5.4, "hole_masses_by_direction_mₑ": {"at 3° from a": 2.3, "along b": 11, "at 3° from the normal to the ab plane": 29}, "hole_density_of_states_mass_mₑ": 6.6, "effective_density_of_valence_states_at_300_K_per_cm3": 4.3e+20, "distance_to_the_next_valence_band_of_its_spin_eV": 0.01}, "structure": {"cell": {"a": 7.123, "b": 12.354, "c": 8.814, "beta": 105.87}, "sites": [["Cs", "4g", 0, 0.1678, 0], ["Er", "4h", 0, 0.3332, 0.5], ["Np", "2c", 0, 0, 0.5], ["Se", "4i", 0.2714, 0, 0.3172], ["Se", "8j", 0.2283, 0.1658, 0.683]], "relaxed_in": "r²SCAN+rVV10", "starting_structure": "a calculated one from the Alexandria database"}, "ground_state": {"method": "r²SCAN+rVV10", "program": "our DFT code", "energy_above_hull_meV_per_atom": 0, "magnetic_order_without_4f_moments": "antiferromagnetic"}, "notes_on_the_results": {"notes": ["Electrons: 2.36 mₑ along b, 5.67 along a and 220 normal to the ab plane, with a harmonic mean of 4.97. Their density-of-states mass, with all bands and valleys, is 6.29 mₑ. At the edge's own wavevector, the next band of its spin lies 0.05 eV higher. Among the states within 0.1 eV of the edge, that vertical distance falls to zero.", "HSE06 puts a band edge in another valley, so the masses may differ from these.", "The magnetic cell is twice as large as the crystal's primitive cell. That folds the bands, so the next band can be the same one, brought from another wavevector.", "The remaining notes are on the crystal's structure and ground state.", "The spins lie 7.1 Å or more apart and hardly couple, so they would be paramagnetic at all but the lowest temperatures."], "on_the_method": {"known_error": "We have no test on magnets or on bands as narrow as its electrons' and holes', whose masses depend strongly on the functional, and whose real carriers often hop as small polarons."}}, "run_times": {"this_property": ["Our DFT code, r²SCAN+rVV10 single point with band energies, 4 runs (22 atoms, 48 k-points, spin-polarised): from 75 s (bands at 32 k-points) to 4.3 min (bands at 320 k-points) on 16 vCPUs (AMD EPYC), summing to 13 min.", "BoltzTraP2, band interpolation and Boltzmann transport (22 atoms, 22 bands, 208 irreducible k-points): 5 s on 4 vCPUs (AMD EPYC).", "Together these used 3.5 vCPU-hours."]}}